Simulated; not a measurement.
{"formula": "NiBiAs", "space_group": "P2_1/c", "property": "electric field gradients and quadrupole couplings", "method": {"name": "r²SCAN", "program": "our DFT code", "known_error": "In our tests on 74 crystals, 83 quadrupole couplings of various elements lay typically 10% from the measured ones, and within 25% four times in five, though small ones can be far off."}, "notes": ["The gradients are for atoms at rest. Vzz is the tensor's principal value of largest size. A coupling is the size of eQVzz/h, for the isotope's tabulated quadrupole moment Q (Stone, IAEA, INDC(NDS)-0833, 2021, and for Bi arXiv:2503.19488). The gradients are calculated with harder PAW data than usual, which can change the gradients at elements other than Bi by about a tenth.", "Spin–orbit coupling is left out, which can move the gradients at and beside Bi. In our tests it moved some heavy elements' by next to nothing, and Bi's in Bi₂Se₃ by over half.", "The gradient at Ni is less sure than the known error says. In our repeats of gradients over 0.3 × 10²¹ V/m² that passed our other checks, our DFT code's and VASP's sizes differed by over a quarter at 17 of 48 sites of Ni and 12 of 44 of Ir, against 4% of all others."], "caution": "Some of these results are doubtful; see the notes after them.", "values": {"sites": {"Ni": {"Vzz_1e21_V_per_m2": 1.47, "asymmetry": 0.82, "isotope": "61Ni", "quadrupole_coupling_size_MHz": 5.75, "highest_NQR_line_MHz": 3.18}, "Bi": {"Vzz_1e21_V_per_m2": -18.2, "asymmetry": 0.4, "Vzz_axis": "towards a neighbouring Ni", "isotope": "209Bi", "quadrupole_coupling_size_MHz": 185, "highest_NQR_line_MHz": 30.5}, "As": {"Vzz_1e21_V_per_m2": -9.62, "asymmetry": 0.18, "isotope": "75As", "quadrupole_coupling_size_MHz": 72.4, "highest_NQR_line_MHz": 36.4}}}, "structure": {"cell": {"a": 6.443, "b": 6.315, "c": 6.469, "beta": 115.62}, "sites": [["Ni", "4e", 0.1947, 0.0206, 0.1994], ["Bi", "4e", 0.3476, 0.6363, 0.1333], ["As", "4e", 0.1472, 0.1412, 0.8364]], "relaxed_in": "r²SCAN", "starting_structure": "a calculated one from the Alexandria database"}, "ground_state": {"method": "r²SCAN", "program": "our DFT code", "energy_above_hull_meV_per_atom": 83, "magnetic_order": "none"}, "notes_on_the_results": {"notes": ["By Löwdin's projections, Bi's p orbital along the axis of Vzz holds 1.09 electrons, and the two across it 0.98 each on average. These counts move charge from anions to cations, so they compare only between sites with like neighbours, and to about 0.03 electron. In our tests an imbalance of under 0.2 electron followed the gradient poorly.", "At Ni and As, a coarser mesh of k-points may change the gradient by up to a quarter, or by 0.04 × 10²¹ V/m² where it is small.", "Where the asymmetry is near 1, Vzz's sign and axis say little."]}, "run_times": {"this_property": ["Our DFT code, r²SCAN single point with electric field gradients, 2 runs (12 atoms, 800 eV cutoff): 43 s (392 k-points) and 2.0 min (800 k-points) on 16 vCPUs.", "Our DFT code, r²SCAN single point (12 atoms, 392 k-points): 22 s on 16 vCPUs (AMD EPYC).", "Together these used 50 vCPU-minutes."]}}